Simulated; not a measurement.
{"series": "Knocking an atom off a bare surface, along the normal (class: metallic nitride)", "what_changes": "the material, its face and the atom", "about": "These values are gathered from the members' own records, and the series may have further members that aren't given here. A pair of members is compared in the methods that have both. The methods disagree on it if two put it in opposite orders, each by more than any stated margin, and it's otherwise too close to tell if one is within that margin. Signs are counted likewise. A percentage is null where the mean size is within the margin. Agreement between methods doesn't show that they're right.", "quantities": [{"quantity": "the least kick that takes it off, in eV", "methods_and_checks": ["Molecular dynamics in r²SCAN in VASP, on few k-points, with each threshold found to within 3%. Where surfaces are compared, each has one site, chosen for its few bonds to the host, and beside a foreign atom if any is. It needn't be the easiest site. A group's atoms all get the same velocity, and the threshold for a recoil of just one of them could be quite different. A sample was searched again in other functionals. Three thresholds in r²SCAN were checked against electron-beam damage. A threshold's largest part is the energy to free an atom, which was checked by 24 elements' cohesive energies, without zero-point or spin–orbit terms. In r²SCAN those are a mean of 0.36 eV (6%) off, and the differences between elements 0.51 eV (25%), of which 94% have the right sign. The three thresholds meet the marks that were set beforehand, and those differences miss theirs, of 20%. Neither check has a surface of this sort, so it's unchecked."], "members": [{"member": "bare HfN(100): Hf from atom 48, with 5 bonds to N", "r²SCAN": 10.0}, {"member": "bare HfN(100): N from atom 56, with 5 bonds to Hf", "r²SCAN": 8.93}, {"member": "bare NbN(100): N from atom 56, with 5 bonds to Nb", "r²SCAN": 7.72}, {"member": "bare NbN(100): Nb from atom 48, with 5 bonds to N", "note": "Its own record lists doubts.", "r²SCAN": 8.96}, {"member": "bare TiN(100): N from atom 56, with 5 bonds to Ti", "r²SCAN": 9.38}, {"member": "bare TiN(100): Ti from atom 48, with 5 bonds to N", "r²SCAN": 9.03}, {"member": "bare TiN(111), ending in Ti: N from atom 70, with 6 bonds to Ti", "note": "It probably has to squeeze past another atom. Its own record lists doubts.", "r²SCAN": 9.47}, {"member": "bare TiN(111), ending in Ti: Ti from atom 72, with 3 bonds to N", "note": "Its own record lists doubts.", "r²SCAN": 7.01}, {"member": "bare VN(100): N from atom 56, with 5 bonds to V", "note": "Its own record lists doubts.", "r²SCAN": 7.88}, {"member": "bare VN(100): V from atom 48, with 5 bonds to N", "note": "Its own record lists doubts.", "r²SCAN": 8.06}, {"member": "bare ZrN(100): N from atom 56, with 5 bonds to Zr", "r²SCAN": 9.03}, {"member": "bare ZrN(100): Zr from atom 48, with 5 bonds to N", "r²SCAN": 9.86, "PBEsol": 11.7, "RPBE": 9.9}, {"member": "bare cubic TaN(100): N from atom 57, with 5 bonds to Ta", "note": "Its own record lists doubts.", "r²SCAN": 7.78}, {"member": "bare cubic TaN(100): Ta from atom 48, with 5 bonds to N", "note": "Its own record lists doubts.", "r²SCAN": 9.23}, {"member": "bare tetragonal W₂N(001), of the β-Mo₂N type: N from atom 80, with 5 bonds to W", "r²SCAN": 8.3}, {"member": "bare tetragonal W₂N(001), of the β-Mo₂N type: W from atom 72, with 2 bonds to N", "note": "The search was stopped unfinished, for want of computing time. A kick of 9.517 eV took the W off, as W. The threshold may be much lower."}, {"member": "bare β-Mo₂N(001): Mo from atom 72, with 2 bonds to N", "r²SCAN": 7.63}, {"member": "bare β-Mo₂N(001): N from atom 80, with 5 bonds to Mo", "r²SCAN": 8.52}, {"member": "bare θ-TaN(0001), ending in Ta: N from atom 60, with 6 bonds to Ta", "note": "It probably has to squeeze past another atom. Its own record lists doubts.", "r²SCAN": 10.8}, {"member": "bare θ-TaN(0001), ending in Ta: Ta from atom 72, with 3 bonds to N", "note": "The search was stopped unfinished, for want of computing time. A kick of 11.82 eV took the Ta off, as Ta. The threshold may be much lower."}]}, {"quantity": "the frozen removal energy, in eV", "methods_and_checks": ["In VASP, on few k-points. The energy to take the kicked atoms far away with every atom frozen, theirs and the slab's, as single points on the r²SCAN structure. The slab and the free atoms are each neutral, and each the lowest that a few starting spins led to. The other methods start from r²SCAN's electronic states, and only rVV10 has long-range dispersion. Nothing relaxes, so it's more than a desorption energy. It can't be measured."], "members": [{"member": "bare HfN(100): Hf from atom 48, with 5 bonds to N", "r²SCAN": 9.47, "r²SCAN+rVV10": 9.9, "PBEsol": 10.74, "RPBE": 8.46}, {"member": "bare HfN(100): N from atom 56, with 5 bonds to Hf", "r²SCAN": 8.5, "r²SCAN+rVV10": 8.64, "PBEsol": 9.17, "RPBE": 8.09}, {"member": "bare NbN(100): N from atom 56, with 5 bonds to Nb", "r²SCAN": 7.18, "r²SCAN+rVV10": 7.31, "PBEsol": 7.95, "RPBE": 6.89}, {"member": "bare NbN(100): Nb from atom 48, with 5 bonds to N", "note": "Its own record lists doubts.", "r²SCAN": 8.85, "r²SCAN+rVV10": 9.27, "PBEsol": 10.52, "RPBE": 8.32}, {"member": "bare TiN(100): N from atom 56, with 5 bonds to Ti", "r²SCAN": 8.37, "r²SCAN+rVV10": 8.49, "PBEsol": 8.94, "RPBE": 7.87}, {"member": "bare TiN(100): Ti from atom 48, with 5 bonds to N", "r²SCAN": 9.31, "r²SCAN+rVV10": 9.62, "PBEsol": 10.83, "RPBE": 8.89}, {"member": "bare TiN(111), ending in Ti: N from atom 70, with 6 bonds to Ti", "note": "Its own record lists doubts.", "r²SCAN": 8.67, "r²SCAN+rVV10": 8.84, "PBEsol": 9.49, "RPBE": 8.11}, {"member": "bare TiN(111), ending in Ti: Ti from atom 72, with 3 bonds to N", "note": "Its own record lists doubts.", "r²SCAN": 6.76, "r²SCAN+rVV10": 7.07, "PBEsol": 8.07, "RPBE": 6.44}, {"member": "bare VN(100): N from atom 56, with 5 bonds to V", "note": "Its own record lists doubts.", "r²SCAN": 7.15, "r²SCAN+rVV10": 7.32, "PBEsol": 7.8, "RPBE": 6.67}, {"member": "bare VN(100): V from atom 48, with 5 bonds to N", "note": "Its own record lists doubts.", "r²SCAN": 8.02, "r²SCAN+rVV10": 8.34, "PBEsol": 9.32, "RPBE": 7.34}, {"member": "bare ZrN(100): N from atom 56, with 5 bonds to Zr", "r²SCAN": 8.38, "r²SCAN+rVV10": 8.5, "PBEsol": 9.02, "RPBE": 7.99}, {"member": "bare ZrN(100): Zr from atom 48, with 5 bonds to N", "r²SCAN": 9.71, "r²SCAN+rVV10": 10.12, "PBEsol": 11.31, "RPBE": 9.18}, {"member": "bare cubic TaN(100): N from atom 57, with 5 bonds to Ta", "note": "Its own record lists doubts.", "r²SCAN": 7.42, "r²SCAN+rVV10": 7.56, "PBEsol": 8.16, "RPBE": 7.07}, {"member": "bare cubic TaN(100): Ta from atom 48, with 5 bonds to N", "note": "Its own record lists doubts.", "r²SCAN": 9.26, "r²SCAN+rVV10": 9.72, "PBEsol": 10.73, "RPBE": 8.29}, {"member": "bare tetragonal W₂N(001), of the β-Mo₂N type: N from atom 80, with 5 bonds to W", "r²SCAN": 8.16, "r²SCAN+rVV10": 8.29, "PBEsol": 9.08, "RPBE": 7.86}, {"member": "bare tetragonal W₂N(001), of the β-Mo₂N type: W from atom 72, with 2 bonds to N", "r²SCAN": 9.3, "r²SCAN+rVV10": 9.71, "PBEsol": 10.8, "RPBE": 8.74}, {"member": "bare β-Mo₂N(001): Mo from atom 72, with 2 bonds to N", "r²SCAN": 7.59, "r²SCAN+rVV10": 8.0, "PBEsol": 9.34, "RPBE": 7.34}, {"member": "bare β-Mo₂N(001): N from atom 80, with 5 bonds to Mo", "r²SCAN": 8.26, "r²SCAN+rVV10": 8.39, "PBEsol": 9.17, "RPBE": 7.96}, {"member": "bare θ-TaN(0001), ending in Ta: N from atom 60, with 6 bonds to Ta", "note": "Its own record lists doubts.", "r²SCAN": 9.27, "r²SCAN+rVV10": 9.45, "PBEsol": 9.93, "RPBE": 8.65}, {"member": "bare θ-TaN(0001), ending in Ta: Ta from atom 72, with 3 bonds to N", "r²SCAN": 10.61, "r²SCAN+rVV10": 11.02, "PBEsol": 11.81, "RPBE": 9.74}], "agreement": {"margin": 0.1, "all methods": {"on_each_member's_sign": {"agree": 20, "disagree": 0}, "on_each_pair's_order": {"agree": 153, "disagree": 20, "too_close_to_tell": 17}}, "r²SCAN+rVV10 against r²SCAN": {"on_each_member's_sign": {"agree": 20, "disagree": 0}, "on_each_pair's_order": {"agree": 178, "disagree": 0, "too_close_to_tell": 12}, "mean_difference": 0.266, "mean_absolute_difference_as_percent_of_the_mean_size": 3.1, "mean_absolute_difference_in_changes_between_members_as_percent_of_their_mean_size": 13.1}, "PBEsol against r²SCAN": {"on_each_member's_sign": {"agree": 20, "disagree": 0}, "on_each_pair's_order": {"agree": 157, "disagree": 16, "too_close_to_tell": 17}, "mean_difference": 1.1, "mean_absolute_difference_as_percent_of_the_mean_size": 12.9, "mean_absolute_difference_in_changes_between_members_as_percent_of_their_mean_size": 40.8}, "RPBE against r²SCAN": {"on_each_member's_sign": {"agree": 20, "disagree": 0}, "on_each_pair's_order": {"agree": 171, "disagree": 3, "too_close_to_tell": 16}, "mean_difference": -0.517, "mean_absolute_difference_as_percent_of_the_mean_size": 6.1, "mean_absolute_difference_in_changes_between_members_as_percent_of_their_mean_size": 21.5}}}]}